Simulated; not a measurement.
{"formula": "Sr4Pd3In", "space_group": "Pmm2", "property": "optical response and colour of a metal", "method": {"name": "r²SCAN", "program": "dft", "known_error": "In our tests on 21 metals, its reflectance near 633 nm missed the measured one by 4 percentage points in the median, but by 19 to 28 in copper, TiN and AuAl₂, and in an earlier test by 38 in VN."}, "notes": ["The spectrum is that of independent particles, without local fields or spin–orbit coupling. The free electrons' damping isn't calculated, but taken as 0.1 eV. The transitions between bands are smeared by 0.1 eV, and their lifetimes, which would smooth peaks and dips, are left out.", "A reflectance is a flat surface's at normal incidence, and the colour is that of its mirror reflection in daylight. They and ε are means over polarisations. The film is free-standing and has that mean ε, and the sunlight is AM1.5G. The sphere is far smaller than the wavelength, and a value for a range is a mean over photon energy. The dip is the lowest clear local minimum from 390 to 750 nm, and its place is only rough.", "The lowest plasmon is taken as the first energy at which ε₁ rises through zero with an ε₂ under 2, or under 5 if that zero is sharp. The strongest peak of energy loss can lie far higher."], "structure": {"cell": {"a": 4.411, "b": 4.636, "c": 11.59}, "sites": [["Sr", "1a", 0, 0, 0], ["Sr", "1b", 0, 0.5, 0.3092], ["Sr", "1c", 0.5, 0, 0.5191], ["Sr", "1d", 0.5, 0.5, 0.7766], ["Pd", "1a", 0, 0, 0.7175], ["Pd", "1b", 0, 0.5, 0.5804], ["Pd", "1c", 0.5, 0, 0.2152], ["In", "1d", 0.5, 0.5, 0.0934]], "relaxed_in": "r²SCAN", "starting_structure": "a calculated one from the Alexandria database"}, "values": {"unscreened_plasma_energy_of_free_electrons_eV": 2.91, "least_unscreened_plasma_energy_over_polarisations_eV": 1.92, "polarisation_of_plasmon_and_onset": "along b", "lowest_plasmon_eV": 6.61, "interband_onset_eV": null, "reflectance_percent": {"450 nm": 41, "550 nm": 52, "633 nm": 54, "650 nm": 53}, "permittivity_at_633_nm": {"ε1": -3.7, "ε2": 13}, "dip_in_reflectance": {"wavelength_nm": 440, "reflectance_percent": 40}, "interband_ε2": {"0.5 eV": 54, "0.75 eV": 37, "1 eV": 21, "1.25 eV": 14, "1.5 eV": 16, "2 eV": 12, "3 eV": 7.6, "5 eV": 2.6}, "plasmonic_quality_−ε1/ε2_at_633_nm": 0.29, "colour_CIELAB": {"L*": 77, "a*": -1, "b*": 9, "C*": 9}, "sunlight_absorbed_by_an_opaque_piece_percent": 45, "daylight_through_a_10_nm_film_percent": 41, "width_of_hyperbolic_range_eV": 0.0, "absorption_of_a_small_sphere_in_water_um2_per_um3": {"400 to 700 nm": 29, "700 to 1350 nm": 8.4}, "mean_interband_ε2_from_800_to_2500_nm": 26}, "ground_state": {"method": "r²SCAN", "program": "dft", "energy_above_hull_meV_per_atom": 54, "magnetic_order": "none"}, "notes_on_the_results": {"notes": ["The free electrons' plasma energy is 2.91 eV (3.0 along a, 3.6 along b and 1.9 along c). The plasmon is given for light polarised along b, where the crystal conducts best. That polarisation's ε₁ first rises through zero at 5.26 eV, but with an ε₂ of 2.3 that is too damped to count as a plasmon. With such a loss a zero counts only if its width is under a fifth of its energy, and this one's width is more than that energy. The lowest zero that is sharp, or has little loss, is the plasmon at 6.61 eV. By axis, the lowest plasmons are: none under 8 eV (a zero at 1.50 eV is too damped) along a, 6.61 eV (a zero at 5.26 eV is too damped) along b and 6.93 eV (a zero at 0.22 eV is too damped) along c.", "For light polarised along b, the ε₂ of the transitions between bands is already over 1 at 0.3 eV, the lowest energy that is looked at, so no onset is given. A clear window, in which it stays under 1 just above the plasmon, is looked for only where the plasmon lies under 5 eV.", "At 633 nm, by axis, ε is 0.69 + 12i along a, −9.9 + 12i along b and −1.8 + 14i along c. Depending on the polarisation, it reflects 44% along a, 66% along b and 51% along c, a contrast of 22 points.", "Between 0.5 and 5 eV, a small sphere of it in water absorbs with its most prominent peak at 4.64 eV, where its cross-section for each volume is 104 μm² per μm³ and ε is −1.5 + 2.2i for the polarisation that absorbs most. The sphere's plasmon needs ε₁ near −3.5 and a small ε₂.", "From 1.06 eV to 2.00 eV, ε₁ is negative for one polarisation and positive for another, and that is the widest of several such stretches. But to count as hyperbolic it has to be larger in size than ε₂ in both, and no such range is 0.05 eV wide. Within that stretch it comes nearest at 1.32 eV, where ε is −4.3 + 9.7i along a, −11 + 17i along b and 7.1 + 17i along c."]}, "run_times": {"this_property": ["r²SCAN single point with independent-particle optics (8 atoms, 240 k-points, 60-point k-mesh for the optics, 155 bands, k·p interpolation between the k-points): 2.0 min on 4 vCPUs (AMD EPYC)."]}}